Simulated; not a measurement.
{"formula": "MgGa2SnAs4", "space_group": "I-42m", "property": "Seebeck coefficient against doping and temperature", "of": {"carriers": "holes"}, "method": {"name": "Boltzmann equation at a constant relaxation time, on r²SCAN's bands with spin–orbit coupling and without rVV10", "program": "The DFT code and BoltzTraP2 26.3.1", "known_error": "In our tests on 18 doped crystals with gaps under 1 eV in r²SCAN, it missed 76 measured coefficients by 24 μV/K in the median, and nine in ten by under 100."}, "notes": ["BoltzTraP2 interpolated the bands from 141 k-points that symmetry leaves distinct, and misses further points near the edges by about 1 meV.", "Each mass is that of one parabolic band with as many holes and the same conductivity or Seebeck coefficient. Those are of the holes alone, and count the undoped crystal's own among them.", "The values without an axis are for grains of all orientations side by side.", "While one sign of carrier conducts, the coefficient depends on how the relaxation time changes with energy, and not on its length. The second set of values has scattering in proportion to the density of states, which in doped crystals missed measurements by more, nearly always falling short, and sometimes had the wrong sign.", "Doping only moves the Fermi level in the static crystal's bands, which is crude at 10²¹ per cm³. Phonon drag and polarons are left out, and whether the crystal can be so doped or so heated isn't calculated.", "The remaining notes are on the crystal's structure and ground state.", "With spin–orbit coupling a gap in r²SCAN+rVV10 is usually too narrow, so it needn't be nearer the real one than the gap without."], "caution": "Some of these results are doubtful; see the notes after them.", "values": {"net_doping_per_cm3": [1e+18, 1e+19, 1e+20, 1e+21], "seebeck_coefficient_microvolt_per_K": {"300 K": [456, 268, 116, 45], "600 K": [578, 382, 203, 85], "900 K": [502, 454, 267, 119]}, "seebeck_coefficient_with_scattering_by_density_of_states_microvolt_per_K": {"300 K": [336, 169, 62, 21], "600 K": [464, 284, 124, 40], "900 K": [-372, 302, 176, 59]}, "seebeck_coefficient_by_axis_microvolt_per_K": {"a": {"300 K": [453, 267, 116, 46], "600 K": [578, 382, 204, 86], "900 K": [502, 454, 267, 120]}, "c": {"300 K": [462, 271, 115, 44], "600 K": [578, 383, 203, 84], "900 K": [503, 453, 266, 118]}}, "conductivity_over_relaxation_time_1e18_per_ohm_m_s": {"300 K": [0.055, 0.54, 5.0, 44], "600 K": [0.05, 0.5, 4.8, 44], "900 K": [0.054, 0.47, 4.6, 43]}, "conductivity_over_relaxation_time_by_axis_1e18_per_ohm_m_s": {"a": {"300 K": [0.056, 0.55, 5.1, 44], "600 K": [0.051, 0.5, 4.9, 44], "900 K": [0.055, 0.48, 4.7, 44]}, "c": {"300 K": [0.052, 0.52, 4.9, 42], "600 K": [0.048, 0.48, 4.7, 42], "900 K": [0.053, 0.46, 4.5, 41]}}, "undoped_seebeck_coefficient_microvolt_per_K": {"600 K": -462, "900 K": -303}, "undoped_seebeck_coefficient_with_scattering_by_density_of_states_microvolt_per_K": {"600 K": -612, "900 K": -397}, "undoped_seebeck_coefficient_by_axis_microvolt_per_K": {"a": {"600 K": -462, "900 K": -305}, "c": {"600 K": -462, "900 K": -297}}, "undoped_conductivity_over_relaxation_time_1e18_per_ohm_m_s": {"600 K": 0.0022, "900 K": 0.047}, "undoped_conductivity_over_relaxation_time_by_axis_1e18_per_ohm_m_s": {"a": {"600 K": 0.0022, "900 K": 0.048}, "c": {"600 K": 0.0022, "900 K": 0.045}}, "undoped_carriers_of_each_sign_per_cm3": {"600 K": 5900000000000000.0, "900 K": 1.6e+17}, "fermi_level_below_the_valence_band_top_eV": {"300 K": [-0.06, 0.01, 0.1, 0.33], "600 K": [-0.19, -0.07, 0.07, 0.32], "900 K": [-0.35, -0.18, 0.02, 0.3]}, "conductivity_mass_in_electron_masses": {"300 K": [0.51, 0.52, 0.56, 0.64], "600 K": [0.56, 0.57, 0.59, 0.65], "900 K": [0.6, 0.6, 0.61, 0.66]}, "seebeck_mass_in_electron_masses": {"300 K": [0.75, 0.79, 0.93, 1.5], "600 K": [0.97, 0.98, 1.1, 1.5], "900 K": [1.1, 1.2, 1.2, 1.5]}, "highest_power_factor_over_relaxation_time_1e10_W_per_m_K2_s": {"300 K": 8.9, "600 K": 32, "900 K": 61}, "doping_at_that_power_factor_per_cm3": {"300 K": 1e+21, "600 K": 1e+21, "900 K": 1e+21}, "seebeck_coefficient_at_that_power_factor_microvolt_per_K": {"300 K": 45, "600 K": 85, "900 K": 119}, "with_a_coefficient_of_at_least_100_microvolt_per_K": {"highest_power_factor_over_relaxation_time_1e10_W_per_m_K2_s": {"300 K": 6.9, "600 K": 30}, "doping_at_that_power_factor_per_cm3": {"300 K": 1e+20, "600 K": 7e+20}, "seebeck_coefficient_at_that_power_factor_microvolt_per_K": {"300 K": 101, "600 K": 100}}, "gap_of_these_bands_eV": 0.74}, "structure": {"cell": {"a": 5.819, "c": 11.735}, "sites": [["Mg", "2a", 0, 0, 0], ["Ga", "4d", 0, 0.5, 0.25], ["Sn", "2b", 0, 0, 0.5], ["As", "8i", 0.2471, 0.2471, 0.1333]], "relaxed_in": "r²SCAN+rVV10", "starting_structure": "a calculated one from the Alexandria database"}, "ground_state": {"method": "r²SCAN+rVV10", "program": "dft", "energy_above_hull_meV_per_atom": 24, "magnetic_order": "none"}, "notes_on_the_results": {"notes": ["The undoped crystal's own electrons and holes change the coefficient by 10 μV/K or more up to 10¹⁸ per cm³ at 900 K, and the second set's often at heavier doping and lower temperature too. Those values hang on the gap, and on giving electrons and holes the same relaxation time. r²SCAN usually makes a gap too narrow. HSE06 gives these bands a gap of 1.10 eV.", "The bands have a gap of 0.74 eV, against a gap of 0.84 eV without spin–orbit coupling.", "Within 0.3 eV of their top, the valence bands have maxima at Γ (one valley) and at Γ (one valley, 0.04 eV lower).", "The undoped values hang on the gap, and the coefficient above all on the assumption that electrons and holes have the same relaxation time. At 600 K they hold only for a perfect crystal, since a real one's defects can outnumber so few carriers. At 300 K the gap is too wide for the sums to give them.", "The highest power factor is sought among the dopings of 10¹⁷ to 10²¹ per cm³ that give the coefficient the carriers' own sign, and leave the Fermi level within 0.5 eV of the gap. At 300, 600 and 900 K it is still rising at one of those limits. At 300 and 600 K its coefficient is under 100 μV/K in size, so the carriers' own conduction of heat would leave a poor thermoelectric.", "The remaining notes are on the crystal's structure and ground state.", "At its size, the gap in r²SCAN+rVV10 is typically 20 to 40% too narrow, by our tests, and can be under half the real one."]}, "run_times": {"this_property": ["r²SCAN single point, 2 runs (8 atoms): 5 s (75 k-points) and 13 s (200 k-points) on 4 vCPUs (Intel Xeon).", "r²SCAN single point with band energies, 2 runs (8 atoms, 147 k-points): 10 s (bands at 3 k-points) and 12 s (bands at 70 k-points) on 4 vCPUs.", "r²SCAN+SOC single point with band energies, 4 runs (8 atoms, 5×5×5 k-mesh): from 17 s (bands at 16 k-points) to 32 s (bands at 78 k-points) on 16 vCPUs (AMD EPYC), summing to 91 s.", "BoltzTraP2, band interpolation and Boltzmann transport (8 atoms, 12 bands, 141 irreducible k-points): 8 s on 4 vCPUs (Intel Xeon).", "BoltzTraP2, band interpolation and search for valleys (8 atoms, 12 bands, 141 irreducible k-points): 8 s on 4 vCPUs (Intel Xeon).", "Together these used 28 vCPU-minutes."]}}